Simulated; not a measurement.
{"formula": "MgIr3", "space_group": "Cmmm", "property": "plasma frequency and Fermi velocity", "method": {"name": "r²SCAN", "program": "The DFT code and BoltzTraP2 26.3.1", "known_error": "In our tests on 28 metals, its plasma frequencies missed the measured ones by 13% in the median and were mostly too high, most of all in the magnets Fe and FeSn, at 1.7 and 2.6 times the measured."}, "notes": ["BoltzTraP2 interpolated the bands from 553 irreducible k-points. The sums over the Fermi surface are at 300 K, without spin–orbit coupling. The plasma frequency is Drude's, unscreened. All electrons are taken to have one mean free path λ, which isn't calculated. Correlations that make electrons heavier are left out."], "caution": "The crystal's structure or ground state is in some doubt; see the notes after the results.", "values": {"plasma_frequency_eV": 7.07, "rms_fermi_velocity_1e5_m_per_s": 6.12, "resistivity_times_mean_free_path_1e-16_ohm_m2": 6.63, "lowest_plasma_frequency_eV": 6.16, "highest_plasma_frequency_eV": 8.45, "resistivity_times_mean_free_path_along_best_axis_1e-16_ohm_m2": 5.11, "resistivity_times_mean_free_path_along_worst_axis_1e-16_ohm_m2": 8.1}, "structure": {"cell": {"a": 5.465, "b": 7.718, "c": 2.734}, "sites": [["Mg", "2a", 0, 0, 0], ["Ir", "2b", 0.5, 0, 0], ["Ir", "4f", 0.25, 0.25, 0.5]], "relaxed_in": "r²SCAN", "starting_structure": "a calculated one from the Alexandria database"}, "ground_state": {"method": "r²SCAN", "program": "dft", "energy_above_hull_meV_per_atom": 64, "magnetic_order": "none"}, "notes_on_the_results": {"notes": ["The plasma frequency is 8.45 eV along c, 6.38 along a and 6.16 along b, with a root mean square of 7.07. On their own k-mesh, these sums have 0.74 states per eV and atom at the Fermi level.", "The resistivity times λ is 5.11 × 10⁻¹⁶ Ω m² along c, 7.49 along a and 8.10 along b, with a harmonic mean of 6.63.", "The remaining notes are on the crystal's structure and ground state.", "The crystal lies 64 meV per atom above another structure of this formula, one built by analogy with a form of MgRh₃, in space group Imm2."]}, "run_times": {"this_property": ["r²SCAN single point with band energies, 3 runs (4 atoms, 686 k-points): from 6 s (bands at 198 k-points) to 19 s (bands at 320 k-points) on 4 vCPUs, summing to 33 s.", "BoltzTraP2, band interpolation and Boltzmann transport, 2 runs (4 atoms, 7 bands): 9 s (198 irreducible k-points) and 13 s (553 irreducible k-points) on 4 vCPUs (AMD EPYC).", "Together these used 3.7 vCPU-minutes."]}}